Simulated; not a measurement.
{"formula": "U6Co12Ge4C", "space_group": "Im-3m", "property": "Bader charges", "method": {"name": "r²SCAN, with Bader's analysis of the density", "program": "our DFT code", "known_error": "In our tests on over 100 crystals, our DFT code's and VASP's mean charges of an element differed by 0.01 e in the median, and by about 0.3 e at most, in perchlorates, where our DFT code's match a calculation with all the electrons."}, "notes": ["A Bader charge is not an oxidation state: in a salt it's usually smaller, and in an alloy it also counts how the atoms share the space.", "Our own script averages the atoms' charges, and gives any maximum of the density on a bond between two like atoms of a non-metal or metalloid to those atoms.", "Electrons between the atoms, as in an electride, count as an atom's unless the density has a maximum there.", "The values leave out spin–orbit coupling.", "The remaining notes are on the crystal's structure and ground state.", "A partly filled 5f shell has several states in r²SCAN, and a calculation can end in one that is up to 0.1 eV per atom above the lowest, with another gap and another ranking of the magnetic orders. In our tests, r²SCAN's volumes for metals with moments on uranium ran from 4% too small to 7% too large.", "DFT can miss strong correlation in the 5f bands of uranium, so the real states at the Fermi level may be quite different.", "r²SCAN can give a metal moments that are too large, or that the real one lacks, and can choose the wrong order."], "caution": "The crystal's structure or ground state is in some doubt; see the notes after the results.", "values": {"mean_charges_e": {"U": 1.29, "Co": -0.28, "Ge": -0.66, "C": -1.71}, "mean_basin_volumes_Å3": {"U": 18.6, "Co": 11.8, "Ge": 16.5, "C": 12.1}}, "structure": {"cell": {"a": 8.717}, "sites": [["U", "12e", 0.2831, 0, 0], ["Co", "24h", 0, 0.3494, 0.3494], ["Ge", "8c", 0.25, 0.25, 0.25], ["C", "2a", 0, 0, 0]], "relaxed_in": "r²SCAN", "starting_structure": "a calculated one from the Materials Project"}, "ground_state": {"method": "r²SCAN", "program": "our DFT code", "energy_above_hull_meV_per_atom": 0, "magnetic_order": "ferrimagnetic"}, "notes_on_the_results": {"notes": ["The remaining notes are on the crystal's structure and ground state.", "The ground state's moments on uranium are the spins alone, without the orbital moments that spin–orbit coupling brings. The real moments on uranium, and their order, may be quite different, and in many such metals they vanish."]}, "run_times": {"this_property": ["Our DFT code, r²SCAN single point with Bader charges (23 atoms, 256 k-points, spin-polarised): 97 s on 16 vCPUs (AMD EPYC)."]}}